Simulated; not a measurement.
{"formula": "RbNa2Sn2Br7", "space_group": "Imm2", "property": "Mössbauer parameters", "of": {"nucleus": "119Sn"}, "method": {"name": "r²SCAN+rVV10", "program": "dft", "known_error": "In our tests its isomer shifts missed 27 measured ones by 0.12 mm/s on average, and its splittings were typically a quarter off, and too large for tin(II)."}, "notes": ["The parameters are for atoms at rest. Velocities are for the γ ray of 23.87 keV. The splitting has the sign of eQVzz, for the excited level's tabulated quadrupole moment Q of −132 mb (Stone, IAEA, INDC(NDS)-0833, 2021).", "The isomer shift is against CaSnO₃ or SnO₂, from the density at the nucleus by a straight line that is fitted to the measured shifts of 27 sites. How well it ranks similar crystals hasn't been tested.", "Spin–orbit coupling is left out, which can move the gradients at and beside Sn. In our tests it moved some heavy elements' by next to nothing, and Bi's in Bi₂Se₃ by over half.", "The remaining notes are on the crystal's structure and ground state.", "The gap of a halide in r²SCAN+rVV10 is typically 25 to 35% too narrow, by our tests.", "With spin–orbit coupling a gap in r²SCAN+rVV10 is usually too narrow, so it needn't be nearer the real one than the gap without."], "caution": "The crystal's structure or ground state is in some doubt; see the notes after the results.", "structure": {"cell": {"a": 5.845, "b": 22.911, "c": 5.876}, "sites": [["Rb", "2a", 0, 0, 0], ["Na", "4d", 0, 0.2504, 0.476], ["Sn", "4d", 0, 0.3765, 0.9745], ["Br", "2b", 0, 0.5, 0.9401], ["Br", "4d", 0, 0.1181, 0.4718], ["Br", "4d", 0, 0.2453, 0.977], ["Br", "4d", 0, 0.3828, 0.4502]], "relaxed_in": "r²SCAN+rVV10", "starting_structure": "a calculated one from the Alexandria database"}, "values": {"sites": {"Sn": {"isomer_shift_mm_per_s": 4.02, "quadrupole_splitting_mm_per_s": 0.12, "Vzz_1e21_V_per_m2": -1.46, "asymmetry": 0.37, "Vzz_axis": "towards a neighbouring Br"}}}, "ground_state": {"method": "r²SCAN+rVV10", "program": "dft", "energy_above_hull_meV_per_atom": 49, "magnetic_order": "none"}, "notes_on_the_results": {"notes": ["By Löwdin's projections, Sn's valence shell holds 1.91 s and 1.55 p electrons, of which the p orbital along the axis of Vzz holds 0.52 electrons, and the two across it 0.51 each on average. These counts move charge from anions to cations, so they compare only between sites with like neighbours, and to about 0.03 electron. In our tests an imbalance of under 0.2 electron followed the gradient poorly. In a few test crystals an s electron was worth about +3.6 mm/s of shift, and a p electron −0.4.", "The remaining notes are on the crystal's structure and ground state.", "The crystal's relaxation moved far from the starting structure."]}, "run_times": {"this_property": ["r²SCAN+rVV10 single point with electric field gradients (12 atoms, 100 k-points): 60 s on 4 vCPUs (Intel Xeon).", "r²SCAN+rVV10 single point (12 atoms, 100 k-points): 74 s on 4 vCPUs (Intel Xeon).", "Together these used 8.9 vCPU-minutes."]}}